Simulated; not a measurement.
{"material": "amorphous Nb₂O₅", "defect": "Ta in place of Nb", "method": "These results are calculated by density functional theory, in the hybrid HSE06 unless a key names another functional. The film is modelled by 6 periodic cells, with no surface, which were chosen from 8 for a low energy and a wide gap. First the learned potential PET-MAD-S 1.6 quenched them from the melt at about 60 K/ps, with springs to keep hot anions from pairing. r²SCAN then aged each by keeping whichever of over 100 local disturbances lowered it, and r²SCAN+rVV10 relaxed it to zero stress. Plain r²SCAN then relaxed its atoms once more. Each site is a random Nb atom of a cell. The film only relaxes about the defect, and isn't melted or annealed with it, so an impurity that was there during growth may be bonded otherwise. Our plane-wave PAW DFT code relaxed each charge at fixed volume and spin, first in r²SCAN (500 eV) from distorted starts and from the neighbouring charges' structures, and then in HSE06 (450 eV) from the best of those, at Γ. Spin–orbit coupling and zero-point motion are left out. Charged cells have Kumagai and Oba's correction, and vertical levels that of Gake et al., both in our own code, with the film's dielectric constants from perturbation theory in r²SCAN, at Γ in one to three of its cells.", "known_error": "In our tests, mostly on vacancies, H and main-group guests in oxides and nitrides, a site's thermodynamic level in HSE06 moved by 0.05 eV in VASP at the same structures (root mean square), by 0.2 in a cell four times as large, and by 0.2 with 60% more starts, which moved a mean of six sites by 0.1. Most hardly moved, and a few by 1 eV or more. Those starts moved HSE06's vertical levels by 0.4 eV, and formation energies in both HSE06 and r²SCAN by 0.2, apart from two sites in Si₃N₄. Where we compared them, HSE06's gaps of such cells lay from about 1.5 eV under measured ones (SiO₂ and AlN) to about 1 over (Nb₂O₅), so whether a level near an edge is in a real film's gap isn't settled.", "check_against_measurements": "In HSE06, eleven vertical levels in amorphous oxides were 0.9 eV from measured absorption, photoemission and detrapping energies (root mean square), which misses our bar of 0.6, though an absorption also has the attraction that these leave out. The error in a change was 1.2 eV, against 2.1 for predicting none. HSE06's thermodynamic levels in two silicate glasses failed against redox potentials in melts: under 80% of pairs were in order, and changes were worse than predicting none. A melt compensates each charge and these cells don't, and the errors follow the defect's charge, by about 1 eV for each unit.", "warnings": ["Some of these results are doubtful; see the notes after them."], "definitions": "A level is the Fermi level at which two relaxed charges are equal in energy, whatever barrier lies between them. A vertical level keeps the atoms of its first charge, and has no attraction between electron and hole. Each method's edges are its own highest filled and lowest empty levels of the same cell with nothing added. They can be tail states, and they and the film's own traps can lie on the miscoordinated atoms that a fast quench leaves. U is the level at which a charge gains an electron less that at which it loses one. It is given only at sites where every carrier is on or beside the defect, and the spin on the Ta changes in both steps with no bond between anions made or broken, so its mean needn't be the difference of the mean levels. A carrier counts as spread if under about half of it lies in a sphere of 15 atoms' volume. So small a cell can't hold a shallow, hydrogen-like state. A state with no unpaired electron is spin-restricted. Each method has its own state of each charge, which is the lowest that it found, except that one with a spread carrier has to be 0.7 eV lower to count, and one with a carrier trapped elsewhere 0.5 eV. Charges that weren't tried can be lower, as the film itself can trap further carriers. A bond is any contact within 0.45 Å of the covalent radii's sum that no third atom bridges at over 80°. Formation energies have the Fermi level at the method's own valence edge, and exchange atoms with bcc Ta and bcc Nb. They leave out what the glass itself gained, where undoing the defect shows a gain. If the Ta held all the change, its formal valence would be the charge plus 5.", "charges_tried": ["+1", "0", "−1", "−2"], "sites": 6, "levels": [{"charges": "+1/0", "above_valence_edge_in_hse06_ev": {"mean": 0.95, "standard_deviation": 0.23, "sites": 6}, "below_conduction_edge_in_hse06_ev": {"mean": 3.37, "standard_deviation": 0.19, "sites": 6}, "above_valence_edge_by_site_in_hse06_ev": [1.01, 0.84, 1.26, 0.6, 1.1, 0.88], "above_valence_edge_in_r2scan_ev": {"mean": 0.35, "standard_deviation": 0.25, "sites": 6}, "notes_on_hse06": ["At all 6 sites the spin changes on the atoms beside the Ta, and hardly on the Ta itself."]}, {"charges": "0/−1", "above_valence_edge_in_hse06_ev": {"mean": 3.98, "standard_deviation": 0.1, "sites": 6}, "below_conduction_edge_in_hse06_ev": {"mean": 0.34, "standard_deviation": 0.08, "sites": 6}, "above_valence_edge_by_site_in_hse06_ev": [3.92, 3.91, 4.11, 3.97, 3.86, 4.08], "above_valence_edge_in_r2scan_ev": {"mean": 3.15, "standard_deviation": 0.08, "sites": 6}, "notes_on_hse06": ["At all 6 sites a carrier lies mainly on the film's atoms beyond the defect's first neighbours at charge −1, in a trap that the film has anyway or that the defect made."]}, {"charges": "−1/−2", "above_valence_edge_in_hse06_ev": {"mean": 3.97, "standard_deviation": 0.29, "sites": 6}, "below_conduction_edge_in_hse06_ev": {"mean": 0.35, "standard_deviation": 0.24, "sites": 6}, "above_valence_edge_by_site_in_hse06_ev": [3.84, 3.47, 4.25, 4.09, 4.22, 3.92], "above_valence_edge_in_r2scan_ev": {"mean": 3.18, "standard_deviation": 0.24, "sites": 5}, "notes_on_hse06": ["At all 6 sites a carrier lies mainly on the film's atoms beyond the defect's first neighbours at charge −1 and −2, in a trap that the film has anyway or that the defect made."]}, {"charges": "0/−2", "above_valence_edge_in_hse06_ev": {"mean": 3.97, "standard_deviation": 0.17, "sites": 6}, "below_conduction_edge_in_hse06_ev": {"mean": 0.34, "standard_deviation": 0.11, "sites": 6}, "above_valence_edge_by_site_in_hse06_ev": [3.88, 3.69, 4.18, 4.03, 4.04, 4.0], "above_valence_edge_in_r2scan_ev": {"mean": 3.17, "standard_deviation": 0.14, "sites": 5}, "notes_on_hse06": ["At all 6 sites a carrier lies mainly on the film's atoms beyond the defect's first neighbours at charge −2, in a trap that the film has anyway or that the defect made."]}], "vertical_levels": [{"from_charge": "+1", "to_charge": "0", "above_valence_edge_in_hse06_ev": {"mean": 2.73, "standard_deviation": 0.32, "sites": 6}, "below_conduction_edge_in_hse06_ev": {"mean": 1.59, "standard_deviation": 0.28, "sites": 6}, "above_valence_edge_by_site_in_hse06_ev": [2.57, 2.55, 3.01, 2.32, 3.2, 2.7]}], "states_in_hse06": [{"charge": "+1", "sites_by_where_its_carriers_lie": {"on or beside the defect": 6}, "sites_where_it_is_the_lowest_of_the_charges_tried_somewhere_in_the_gap": 6, "sites_by_unpaired_electrons": {"1": 6}, "sites_by_element_with_most_spin": {"O": 6}, "spin_on_the_added_Ta_where_the_state_has_unpaired_electrons": {"mean": -0.02, "standard_deviation": 0.01, "sites": 6}, "bonds_of_the_added_Ta": {"O": {"mean_number": 6.0, "mean_length_angstrom": 1.99}}, "formation_energy_in_r2scan_ev": {"mean": -1.0, "standard_deviation": 0.26, "sites": 6}}, {"charge": "0", "sites_where_it_is_the_lowest_of_the_charges_tried_somewhere_in_the_gap": 6, "sites_by_unpaired_electrons": {"0": 6}, "bonds_of_the_added_Ta": {"O": {"mean_number": 6.0, "mean_length_angstrom": 2.0}}, "formation_energy_in_r2scan_ev": {"mean": -0.66, "standard_deviation": 0.06, "sites": 6}}, {"charge": "−1", "sites_by_where_its_carriers_lie": {"some trapped elsewhere in the film": 6}, "sites_where_it_is_the_lowest_of_the_charges_tried_somewhere_in_the_gap": 3, "sites_by_unpaired_electrons": {"1": 6}, "sites_by_element_with_most_spin": {"Nb": 6}, "spin_on_the_added_Ta_where_the_state_has_unpaired_electrons": {"mean": 0.0, "standard_deviation": 0.0, "sites": 6}, "bonds_of_the_added_Ta": {"O": {"mean_number": 6.0, "mean_length_angstrom": 2.0}}, "formation_energy_in_r2scan_ev": {"mean": 2.49, "standard_deviation": 0.09, "sites": 6}}, {"charge": "−2", "sites_by_where_its_carriers_lie": {"some trapped elsewhere in the film": 6}, "sites_where_it_is_the_lowest_of_the_charges_tried_somewhere_in_the_gap": 6, "sites_by_unpaired_electrons": {"2": 3, "0": 3}, "sites_by_element_with_most_spin": {"Nb": 3}, "spin_on_the_added_Ta_where_the_state_has_unpaired_electrons": {"mean": 0.0, "standard_deviation": 0.0, "sites": 3}, "bonds_of_the_added_Ta": {"O": {"mean_number": 6.0, "mean_length_angstrom": 2.0}}, "formation_energy_in_r2scan_ev": {"mean": 5.66, "standard_deviation": 0.27, "sites": 5}}], "film": {"cells": 6, "atoms_in_a_cell": {"Nb": 30, "O": 75}, "atoms_of_all_its_cells_by_number_of_bonds_in_r2scan": {"Nb": {"4": 2, "5": 55, "6": 112, "7": 11}, "O": {"1": 3, "2": 316, "3": 127, "4": 4}}, "density_in_r2scan_rvv10_g_per_cm3": 4.32, "static_dielectric_constant_in_r2scan": 28.46, "electronic_dielectric_constant_in_r2scan": 4.97, "gap_in_hse06_ev": 4.31, "gap_in_r2scan_ev": 3.21, "cells_found_to_trap_one_hole_stably_with_nothing_added_in_hse06": "6 of 6", "level_of_that_hole_above_valence_edge_in_hse06_ev": {"mean": 1.13, "standard_deviation": 0.15, "sites": 6}, "cells_found_to_trap_one_electron_stably_with_nothing_added_in_hse06": "6 of 6", "level_of_that_electron_above_valence_edge_in_hse06_ev": {"mean": 3.94, "standard_deviation": 0.12, "sites": 6}}, "notes_on_the_results": {"warnings": ["A later check found that this learned potential's quench tends to leave Nb₂O₅ too open. We haven't tested how that affects the defects."]}, "run_times": ["a batch of r²SCAN relaxations in our DFT code, 90 runs (105 atoms): 14 to 558 s each on 16 vCPUs (AMD EPYC, Intel Xeon).", "a batch of HSE06 relaxations in our DFT code, 40 runs (105 atoms): 39 to 1,331 s each on 16 vCPUs (AMD EPYC).", "a batch of HSE06 single points in our DFT code, 6 runs (105 atoms): 37 to 47 s each on 16 vCPUs (AMD EPYC)."]}